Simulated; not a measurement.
{"formula": "Y2CuGa5", "space_group": "I4mm", "property": "relaxed structure and formation energy", "method": {"name": "r²SCAN", "program": "dft", "known_error": "On alloys and other crystals with few anions or none in our tests, it missed measured formation enthalpies by 0.05 eV per atom and volumes by 1.5% on average. Its competing phases and elements may have used any of our builds. Put on one zero, their energies agreed within 0.13 meV per atom in nine of ten, but about one magnetic run in fifty ended in another state."}, "notes": ["The hull is built from a list of measured and predicted phases of these elements, in the same method. Most of those were relaxed by a learned potential and then loosely by DFT, which in a few left the potential's cell as it was.", "In our tests the cohesive energies of 22 transition metals missed by 0.4 eV per atom on average, and a compound carries its elements' errors in proportion.", "The states at the Fermi level are averaged over about 0.1 eV.", "A label such as Ga1 counts that element's sites, in the structure's order.", "The formation energy is relative to hcp Y (ferromagnetic in r²SCAN, unlike the real metal; the moments lower that metal by about 40 meV per Y atom), fcc Cu and α-Ga.", "Our list of phases has no other structure of this formula, so none was compared."], "values": {"formation_energy_eV_per_atom": -0.484, "energy_above_hull_meV_per_atom": 144, "cohesive_energy_eV_per_atom": 3.78, "band_gap_eV": 0.0, "states_at_fermi_level_per_eV_per_atom": 0.23, "unenhanced_sommerfeld_coefficient_mJ_per_K2_per_mol_of_atoms": 0.54, "density_g_per_cm3": 6.42, "volume_Å3_per_atom": 19.07, "magnetic_order": "none", "dimensions_of_bonding": 3, "is_polar": true, "nearest_neighbours_Å": {"Cu–Ga": 2.49, "Y–Ga": 2.98}, "neighbours": {"Y": "10 Ga (2 at 2.98, 4 at 3.01 and 4 at 3.05 Å) and 2 Cu at 3.19 Å [distorted cuboctahedron]", "Cu": "5 Ga (4 at 2.49 and 1 at 2.85 Å) and 4 Y at 3.19 Å", "Ga1": "1 Cu at 2.85 Å, 4 Y at 2.98 Å and 8 Ga (4 at 2.98 and 4 at 3.09 Å)", "Ga2": "1 Cu at 2.49 Å, 4 Ga (2 at 2.66, 1 at 2.98 and 1 at 3.09 Å) and 4 Y (2 at 3.01 and 2 at 3.05 Å)"}, "lowest_mixture_of_other_formulas": [{"formula": "YCuGa3", "space_group": "I4mm", "share_of_atoms": 0.625, "formation_energy_eV_per_atom": -0.542, "structure_is_by_analogy": true}, {"formula": "YGa2", "space_group": "P6/mmm", "share_of_atoms": 0.375, "formation_energy_eV_per_atom": -0.773, "structure_is_from": "the Materials Project"}], "energy_above_that_mixture_meV_per_atom": 144}, "structure": {"cell": {"a": 5.924, "c": 8.696}, "sites": [["Y", "4b", 0, 0.5, 0], ["Cu", "2a", 0, 0, 0.1376], ["Ga", "2a", 0, 0, 0.4648], ["Ga", "8c", 0.2248, 0.2248, 0.7468]], "relaxed_in": "r²SCAN", "before_relaxation": {"source": "a calculated one from the Alexandria database", "space_group": "I4mm", "cell": {"a": 5.96, "c": 8.715}, "sites": [["Y", "4b", 0, 0.5, 0], ["Cu", "2a", 0, 0, 0.1037], ["Ga", "2a", 0, 0, 0.4676], ["Ga", "8c", 0.2318, 0.2318, 0.7486]]}}, "notes_on_the_results": {"notes": ["DFT reaches this structure both by itself and after a learned potential has taken the relaxation's first steps. No distortion of lower symmetry was looked for, except any that an order of spins or orbitals brings, so the crystal may be unstable against one.", "No lower state came from starting with parallel spins.", "Its electrons could fill whole bands, but these overlap the next by at least 1.75 eV."]}, "run_times": {"relaxation_and_ground_state": ["The learned potential PET-MAD, first guess at the structure, which DFT may not use (8 atoms): 15 s on 4 vCPUs (Intel Xeon).", "r²SCAN single point, 6 runs (8 atoms): from 6 s (200 k-points, light settings) to 27 s (600 k-points) on 4 vCPUs, summing to 80 s.", "r²SCAN relaxation, 2 runs (8 atoms): 10 s (5×5×5 k-mesh, 5 steps) and 17 s (245 k-points, 7 steps) on 4 vCPUs (AMD EPYC).", "r²SCAN single point with band energies (8 atoms, 7×7×7 k-mesh, bands at 145 k-points): 15 s on 4 vCPUs (AMD EPYC).", "Together these used 9.1 vCPU-minutes."]}}